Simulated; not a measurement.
{"formula": "La2MgRu2", "space_group": "C2/c", "property": "Bader charges", "method": {"name": "r²SCAN, with Bader's analysis of the density", "program": "our DFT code", "known_error": "In our tests on over 100 crystals, our DFT code's and VASP's mean charges of an element differed by 0.01 e in the median, and by about 0.3 e at most, in perchlorates, where our DFT code's match a calculation with all the electrons."}, "notes": ["A Bader charge is not an oxidation state: in a salt it's usually smaller, and in an alloy it also counts how the atoms share the space.", "Our own script averages the atoms' charges, and gives any maximum of the density on a bond between two like atoms of a non-metal or metalloid to those atoms.", "Electrons between the atoms, as in an electride, count as an atom's unless the density has a maximum there."], "structure": {"cell": {"a": 10.898, "b": 5.352, "c": 8.379, "beta": 107.48}, "sites": [["La", "8f", 0.1517, 0.108, 0.1317], ["Mg", "4e", 0, 0.5747, 0.25], ["Ru", "8f", 0.1408, 0.3236, 0.5321]], "relaxed_in": "r²SCAN", "starting_structure": "a calculated one from the Alexandria database"}, "values": {"mean_charges_e": {"La": 1.08, "Mg": 1.37, "Ru": -1.76}, "mean_basin_volumes_Å3": {"La": 23.9, "Mg": 8.2, "Ru": 30.3}}, "ground_state": {"method": "r²SCAN", "program": "our DFT code", "energy_above_hull_meV_per_atom": 27, "magnetic_order": "none"}, "run_times": {"this_property": ["Our DFT code, r²SCAN single point with Bader charges (10 atoms, 405 k-points): 21 s on 16 vCPUs (AMD EPYC)."]}}